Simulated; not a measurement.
{"formula": "Rb2KPdO2", "space_group": "Pnnm", "property": "relaxed structure and formation energy", "method": {"name": "r²SCAN+rVV10", "program": "dft"}, "notes": ["The hull is built from a list of measured and predicted phases of these elements, in the same method. Most of those were relaxed by a learned potential and then loosely by DFT, which in a few left the potential's cell as it was.", "In our tests the cohesive energies of 22 transition metals missed by 0.4 eV per atom on average, and a compound carries its elements' errors in proportion.", "The formation energy is relative to bcc Rb, bcc K, fcc Pd (ferromagnetic in r²SCAN+rVV10, unlike the real metal; the moments lower that metal by about 10 meV per Pd atom) and O₂ molecules.", "Our list of phases has no other structure of this formula, so none was compared.", "Its gap is called direct or indirect in the zone of the magnetic cell, which is twice as large as the crystal's primitive cell and folds its bands.", "Without a U, the gap in r²SCAN+rVV10 of a compound with moments on an open d shell can be several times too narrow.", "r²SCAN+rVV10 can choose the wrong magnetic order, or give one to a crystal that really has none."], "caution": "Some of these results are doubtful; see the notes after them.", "values": {"formation_energy_eV_per_atom": -0.992, "energy_above_hull_meV_per_atom": 85, "cohesive_energy_eV_per_atom": 3.11, "band_gap_eV": 0.31, "gap_is_direct": false, "least_direct_gap_eV": 0.37, "density_g_per_cm3": 4.14, "volume_Å3_per_atom": 23.29, "magnetic_order": "antiferromagnetic", "kind_of_order_is_decided_in_this_method": true, "net_moment_μB_per_formula_unit": 0.0, "dimensions_of_bonding": 3, "is_polar": false, "nearest_neighbours_Å": {"Pd–O": 1.95, "Rb–O": 2.72, "K–O": 2.81}, "neighbours": {"Rb": "3 O (1 at 2.72 and 2 at 2.74 Å) [RbO₃, with angles of 104 and 125°]", "K": "4 O at 2.81 Å [KO₄ square, angles 80 to 100°]", "Pd": "2 O at 1.95 Å (180° apart)", "O": "1 Pd at 1.95 Å, 3 Rb (1 at 2.72 and 2 at 2.74 Å) and 2 K at 2.81 Å [OPdRb₃K₂ octahedron, angles 77 to 104°]"}, "shortest_distances_of_other_pairs_Å": {"Rb–Pd": 3.44, "Rb–K": 3.45, "K–Pd": 3.69, "Rb–Rb": 3.7}, "lowest_mixture_of_other_formulas": [{"formula": "RbKO", "space_group": "Pnma", "share_of_atoms": 0.5, "formation_energy_eV_per_atom": -1.174, "structure_is_by_analogy": true}, {"formula": "Rb2PdO2", "space_group": "Immm", "share_of_atoms": 0.417, "formation_energy_eV_per_atom": -1.175, "structure_is_by_analogy": true}, {"formula": "Pd", "share_of_atoms": 0.083}], "energy_above_that_mixture_meV_per_atom": 85}, "structure": {"cell": {"a": 5.994, "b": 10.816, "c": 4.311}, "sites": [["Rb", "4g", 0.3793, 0.2393, 0], ["K", "2a", 0, 0, 0], ["Pd", "2c", 0, 0.5, 0], ["O", "4g", 0.2644, 0.6045, 0]], "relaxed_in": "r²SCAN+rVV10", "before_relaxation": {"source": "a calculated one from the Alexandria database", "space_group": "Pnnm", "cell": {"a": 6.115, "b": 11.36, "c": 4.396}, "sites": [["Rb", "4g", 0.4035, 0.2312, 0], ["K", "2a", 0, 0, 0], ["Pd", "2c", 0, 0.5, 0], ["O", "4g", 0.2552, 0.6067, 0]]}}, "notes_on_the_results": {"notes": ["DFT reaches this structure both by itself and after a learned potential has taken the relaxation's first steps. No distortion of lower symmetry was looked for, except any that an order of spins or orbitals brings, so the crystal may be unstable against one.", "A non-collinear magnetic order, of which none was calculated, is likely to be lower."], "on_the_method": {"known_error": "On compounds with a large volume per atom in our tests, it missed measured formation enthalpies by 0.06 eV per atom and volumes by 1.7% on average. Its competing phases and elements may have used any of our builds. Put on one zero, their energies agreed within 0.13 meV per atom in nine of ten, but about one magnetic run in fifty ended in another state."}}, "run_times": {"relaxation_and_ground_state": ["The learned potential PET-MAD, first guess at the structure, which DFT may not use (12 atoms): 11 s on 4 vCPUs (AMD EPYC).", "r²SCAN+rVV10 single point, 7 runs (12 atoms): from 17 s (60 k-points, light settings) to 34 s (80 k-points, spin-polarised, light settings) on 4 vCPUs (Intel Xeon), summing to 3.3 min.", "r²SCAN+rVV10 single point, 12 runs (spin-polarised): from 6 s (12 atoms, 128 k-points, light settings) to 3.8 min (48 atoms, 32 k-points, light settings) on 16 vCPUs, summing to 8.2 min.", "r²SCAN+rVV10 relaxation, 2 runs (12 atoms, spin-polarised): 15 s (60 k-points, 6 steps) and 26 s (36 k-points, 5 steps) on 16 vCPUs (Intel Xeon).", "r²SCAN+rVV10 single point with band energies, 2 runs (24 atoms, 96 k-points, spin-polarised): 78 s (bands at 30 k-points) and 1.9 min (bands at 103 k-points) on 16 vCPUs (Intel Xeon).", "Together these used 3.5 vCPU-hours."]}}